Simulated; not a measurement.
{"formula": "Ca2SnO4", "space_group": "Cmce", "property": "band gap", "method": {"name": "HSE06, without phonons or spin–orbit coupling, but for the values that name the coupling", "program": "dft"}, "notes": ["The change that spin–orbit coupling makes to the gap is from HSE06 made self-consistent with it.", "Coordinates of k are in the reciprocal axes of the conventional cell."], "values": {"band_gap_eV": 4.77, "gap_type": "direct", "valence_top_at": "Γ", "conduction_bottom_at": "Γ", "least_direct_gap_eV": 4.77, "band_gap_with_spin_orbit_eV": 4.77, "gap_type_with_spin_orbit": "indirect, but nearly direct", "least_direct_gap_with_spin_orbit_eV": 4.78}, "measured": ["Measured on Ca2SnO4 (Pbam): band gap 5.05 eV."], "structure": {"cell": {"a": 5.608, "b": 11.781, "c": 5.741}, "sites": [["Ca", "8f", 0, 0.1518, 0.4886], ["Sn", "4a", 0, 0, 0], ["O", "8e", 0.25, 0.4616, 0.25], ["O", "8f", 0, 0.1674, 0.0916]], "relaxed_in": "r²SCAN", "starting_structure": "a guess, made by putting other elements into another crystal's structure, and relaxing or resizing it with learned potentials"}, "ground_state": {"method": "r²SCAN", "program": "dft", "energy_above_hull_meV_per_atom": 79, "band_gap_eV": 3.85, "band_gap_with_spin_orbit_eV": 3.85, "magnetic_order": "none"}, "notes_on_the_results": {"notes": ["The valence bands are as high at the zone-boundary point k = (0, 1, 0), to within 0.01 eV.", "The remaining notes are on the crystal's structure and ground state.", "The crystal lies 79 meV per atom above another structure of this formula, a measured one (COD 1529022) in space group Pbam."], "on_the_method": {"known_error": "In our tests on crystals other than halides to which it gave 4 to 6 eV, HSE06 missed 14 measured band gaps by 0.4 eV on average, nearly always too narrow, and 28 edges of absorption by as much, either way."}}, "run_times": {"this_property": ["HSE06 single point with band energies, 2 runs (14 atoms): 11 s (3×3×3 k-mesh, bands at 1 k-point) and 15 s (36 k-points, bands at 4 k-points) on 16 vCPUs (AMD EPYC).", "HSE06+SOC single point with band energies (14 atoms, 3×3×3 k-mesh, bands at 1 k-point): 81 s on 16 vCPUs (AMD EPYC).", "Together these used 29 vCPU-minutes."]}}